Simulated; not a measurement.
{"formula": "BaLaMg6", "space_group": "Amm2", "property": "plasma frequency and Fermi velocity", "method": {"name": "r²SCAN", "program": "The DFT code and BoltzTraP2 26.3.1", "known_error": "In our tests on 28 metals, its plasma frequencies missed the measured ones by 13% in the median and were mostly too high, most of all in the magnets Fe and FeSn, at 1.7 and 2.6 times the measured."}, "notes": ["BoltzTraP2 interpolated the bands from 2592 irreducible k-points. The sums over the Fermi surface are at 300 K, without spin–orbit coupling. The plasma frequency is Drude's, unscreened. All electrons are taken to have one mean free path λ, which isn't calculated. Correlations that make electrons heavier are left out."], "caution": "The crystal's structure or ground state is in some doubt; see the notes after the results.", "structure": {"cell": {"a": 5.317, "b": 7.493, "c": 12.075}, "sites": [["Ba", "2a", 0, 0, 0], ["La", "2b", 0.5, 0, 0.3019], ["Mg", "2a", 0, 0, 0.482], ["Mg", "2b", 0.5, 0, 0.8032], ["Mg", "4d", 0, 0.2183, 0.7377], ["Mg", "4e", 0.5, 0.2067, 0.5649]], "relaxed_in": "r²SCAN", "starting_structure": "a calculated one from the Materials Project"}, "values": {"plasma_frequency_eV": 2.54, "rms_fermi_velocity_1e5_m_per_s": 2.62, "resistivity_times_mean_free_path_1e-16_ohm_m2": 22.3, "lowest_plasma_frequency_eV": 2.16, "highest_plasma_frequency_eV": 2.81, "resistivity_times_mean_free_path_along_best_axis_1e-16_ohm_m2": 19.4, "resistivity_times_mean_free_path_along_worst_axis_1e-16_ohm_m2": 28.9}, "ground_state": {"method": "r²SCAN", "program": "dft", "energy_above_hull_meV_per_atom": 116, "magnetic_order": "none"}, "notes_on_the_results": {"notes": ["The plasma frequency is 2.81 eV along a, 2.62 along c and 2.16 along b, with a root mean square of 2.54. On their own k-mesh, these sums have 1.09 states per eV and atom at the Fermi level.", "The resistivity times λ is 19.4 × 10⁻¹⁶ Ω m² along a, 20.6 along c and 28.9 along b, with a harmonic mean of 22.3.", "The remaining notes are on the crystal's structure and ground state.", "Learned potentials relaxed some other structures of this formula and put them higher, and DFT didn't calculate them, so one may still be lower."]}, "run_times": {"this_property": ["r²SCAN single point with band energies (8 atoms, 192 k-points, bands at 64 k-points): 43 s on 4 vCPUs (Intel Xeon).", "r²SCAN single point with band energies, 8 runs (8 atoms, 192 k-points): from 12 s (bands at 150 k-points) to 90 s (bands at 2,592 k-points) on 16 vCPUs, summing to 3.9 min.", "BoltzTraP2, band interpolation and Boltzmann transport, 5 runs (8 atoms, 6 bands): from 3 s (64 irreducible k-points) to 45 s (2,592 irreducible k-points) on 4 vCPUs (Intel Xeon), summing to 61 s.", "Together these used 70 vCPU-minutes."]}}